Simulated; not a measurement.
{"title": "Diffusion of Ir through Ta, as an interstitial", "series": ["Guests in Ta, between the sites", "Ir in elemental metals, between the sites"], "method": "Plane-wave PAW DFT in our DFT code, in a neutral periodic cell of the ideal crystal, of fixed size, at 0 K, with no zero-point energy or spin–orbit coupling. The learned potential PET-OMat-S 1.0 proposed starting structures, and gives none of the values. r²SCAN relaxed them with quicker settings: a 2×2×2 k-mesh, a smearing of 0.2 eV, coarser grids, larger cores for a host's late metals, and plane waves that fade out around 390 eV. r²SCAN's energies are single points at those structures, on a 5×5×5 mesh (interpolated from a coarser one) with that cutoff at 570 eV and a search for lower electronic and magnetic states, and are extrapolated from a smearing of 0.1 eV to none. PBEsol, RPBE and optB86b-vdW gave single points on the coarse mesh, with spin only where r²SCAN has moments and with those structures stretched to each one's own lattice, and take r²SCAN's correction for the mesh. Tantalum has 13 valence electrons.", "search": "The potential found 4 forms and tried 44 paths between them. r²SCAN then made 11 relaxations, screened the saddles that could matter by single points, and made 11 climbing-image elastic bands, from bent starts. No saddle's vibrations were calculated. The search lets the guest push out a host atom that stays near, but adds no other defect to the ideal crystal. This is diffusion through the perfect lattice, while in a real film grain boundaries are often much faster.", "definitions": "The migration barrier is the highest saddle of the lowest path found on which the guest can travel without end, over the defect's lowest form. The highest saddle over the guest's own element is the solution energy plus the barrier. The guest comes from face-centred cubic Ir. A relaxation volume is by how much the defect would swell a free crystal, and directions are on the conventional cell's three axes.", "known_errors": "Against measurements, the main method's activation energies, by the lower of both routes, were 24% off on average (0.28 eV, and at worst 56% too low, for Ni in Zr) for 5 fast diffusers in Ti and Zr. Differences between guests in one host were off by 0.26 eV, which is 26% of their mean size, and 6 of the 6 over 0.3 eV had the right sign. That misses our mark for the values. The barrier wasn't checked apart from the other terms. In tests, a final mesh 1.6 times as dense moved 9 barriers by 0.01 eV on average (0.4% of their size, and 0.03 eV at most), and 21 vacancies' formation energies by 0.03 eV on average (1.4% of their size, and 0.13 eV at most). Cells of twice the size moved 14 barriers by 0.09 eV on average (3.0% of their size, and 0.39 eV at most), and 12 vacancies' formation energies by 0.07 eV on average (2.3% of their size, and 0.29 eV at most). VASP in our DFT code's place moved 7 barriers by 0.01 eV on average (0.3% of their size, and 0.02 eV at most), and 4 vacancies' formation energies by 0.01 eV on average (0.3% of their size, and 0.02 eV at most). The search can miss a lower path or form. Of 53 routes that a test searched again, twice as hard and with other potentials, 4 ended with a saddle or a resting form over 0.1 eV lower, and 2 with one that much higher, by up to 23% of the barrier. ", "host": {"name": "Ta", "structure": "body-centred cubic", "space_group": "Im-3m (229)", "r²SCAN lattice constants, Å": [3.305, 3.305, 3.305], "r²SCAN bulk modulus, GPa": 201, "supercell": "108 sites, at least 14.02 Å from their images"}, "values": {"migration barrier, eV": {"r²SCAN": 0.17, "PBEsol": 0.1, "RPBE": 0.13, "optB86b-vdW": 0.1}, "solution energy, eV": {"r²SCAN": 2.43, "PBEsol": 3.04, "RPBE": 2.52, "optB86b-vdW": 2.88}, "highest saddle over the guest's own element, eV": {"r²SCAN": 2.6, "PBEsol": 3.14, "RPBE": 2.65, "optB86b-vdW": 2.98}, "highest saddle over the guest on a host's site, eV": {"r²SCAN": 4.65, "PBEsol": 4.91, "RPBE": 4.46, "optB86b-vdW": 4.76}, "directions": "That barrier is for travel in all three dimensions.", "agreement": "r²SCAN, PBEsol, RPBE and optB86b-vdW put the migration barrier from 0.10 to 0.17 eV, a spread of 41% of r²SCAN's value."}, "rates": {"about": "Each is log₁₀ of a rate in s⁻¹, as ν exp(−E/kT) with that functional's energy. ν is 1.5 THz, the frequency in a sine-shaped well of the limiting hop's r²SCAN height, length and mass. That leaves out the entropy and the number of equivalent hops, which can add two or more decades, and an error of 0.1 eV is 0.75 decades at 400 °C. Where the barrier is under a few kT, this law doesn't hold.", "one interstitial's passages over the highest saddle": {"100 °C": {"r²SCAN": 9.9, "PBEsol": 10.8, "RPBE": 10.4, "optB86b-vdW": 10.8}, "400 °C": {"r²SCAN": 10.9, "PBEsol": 11.4, "RPBE": 11.2, "optB86b-vdW": 11.4}, "800 °C": {"r²SCAN": 11.4, "PBEsol": 11.7, "RPBE": 11.6, "optB86b-vdW": 11.7}}}, "the lowest form, in r²SCAN": {"form": "The guest lies off the sites, 1.32 Å from the nearest. Empty or shared sites: Ta (1.3 Å from the guest), Ta (1.7 Å from the guest). An atom of Ta lies off the sites, 2.38 Å from the guest. An atom of Ta lies off the sites, 2.35 Å from the guest.", "guest's nearest atoms' distances, Å": {"Ta": [2.35, 2.38, 2.57, 2.7, 2.7, 2.9, 2.92]}, "guest's Bader charge, e": -1.99, "guest's Bader volume, Å³": 21.8, "guest's moment, μB": 0.0, "relaxation volume, Å³": 24.2, "atoms around the guest (x y z from it, Å)": "Ta 1.55 0.79 -1.58; Ta -1.13 -1.78 1.12; Ta -0.83 2.29 0.81; Ta 0.84 0.41 2.53; Ta -2.53 0.41 -0.87; Ta 2.52 -1.22 0.74; Ta -0.75 -1.22 -2.55; Ta 0.86 -2.90 -0.89; Ta 2.50 2.04 0.78; Ta -0.79 2.05 -2.54; Ta -2.42 0.42 2.40"}, "the highest saddle, in r²SCAN": {"on a hop in which": "the guest moves 1.24 Å", "guest's nearest atoms' distances, Å": {"Ta": [2.35, 2.45, 2.45, 2.67, 2.68]}, "guest's Bader charge, e": -1.93, "guest's Bader volume, Å³": 21.5, "guest's moment, μB": 0.0, "relaxation volume, Å³": 24.5, "atoms around the guest (x y z from it, Å)": "Ta 0.00 1.67 1.64; Ta 2.02 -0.97 -0.98; Ta -2.02 -0.97 -0.98; Ta 0.00 -2.53 0.86; Ta 0.00 0.87 -2.53; Ta -1.62 -0.72 2.53; Ta 1.62 -0.72 2.53; Ta 1.62 2.54 -0.73; Ta -1.62 2.54 -0.73; Ta 0.00 -2.43 -2.43"}, "path": {"about": "Energies here are r²SCAN's with the quicker settings, over form A, which is the lowest with the final ones. These hops can be repeated without end, and each round advances the guest by 0.95 Å along [1 1 1] on average.", "forms": {"A": {"energy, eV": 0.0, "form": "The guest lies off the sites, 1.32 Å from the nearest. Empty or shared sites: Ta (1.3 Å from the guest), Ta (1.7 Å from the guest). An atom of Ta lies off the sites, 2.38 Å from the guest. An atom of Ta lies off the sites, 2.35 Å from the guest."}}, "hops": [{"from": "A", "to": "A", "in which": "the guest moves 1.24 Å", "top, eV": 0.14}]}, "run_times": ["r²SCAN relaxation of the perfect supercell, in our DFT code (108 atoms): 93 s on 16 vCPUs (AMD EPYC).", "r²SCAN single points at the full cutoff, on the fine mesh with a search for lower electronic states, and on the coarse mesh, in our DFT code, 3 runs (108 to 109 atoms): 48 to 51 s each on one H100.", "single points in PBEsol, RPBE, optB86b-vdW, in our DFT code, 2 runs (108 to 109 atoms): 14 to 18 s each on one H100.", "relaxations of a reference crystal or molecule in each functional, in our DFT code, 4 runs (1 atoms): 8 to 24 s each on 8 vCPUs (AMD EPYC).", "a search for forms and paths with the learned potential PET-OMat-S 1.0, which only proposes structures (109 atoms): 530 s on 8 vCPUs (AMD EPYC).", "a stretch of the search for the lowest path, which is many r²SCAN relaxations and elastic bands, in our DFT code (109 atoms): 277 s on one H100."]}